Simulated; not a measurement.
{"formula": "Tl3Pu2Br8", "space_group": "C2/m", "property": "Bader charges", "method": {"name": "r²SCAN+U (U = 1 eV on Pu), with Bader's analysis of the density", "program": "our DFT code", "known_error": "In our tests on over 100 crystals, our DFT code's and VASP's mean charges of an element differed by 0.01 e in the median, and by about 0.3 e at most, in perchlorates, where our DFT code's match a calculation with all the electrons."}, "notes": ["A Bader charge is not an oxidation state: in a salt it's usually smaller, and in an alloy it also counts how the atoms share the space.", "Our own script averages the atoms' charges, and gives any maximum of the density on a bond between two like atoms of a non-metal or metalloid to those atoms.", "Electrons between the atoms, as in an electride, count as an atom's unless the density has a maximum there.", "The values leave out spin–orbit coupling.", "The remaining notes are on the crystal's structure and ground state.", "The ground state's moments on plutonium are the spins alone, without the orbital moments that spin–orbit coupling brings. The real moments on plutonium, and their order, may be quite different, and in many such metals they vanish.", "r²SCAN+U can choose the wrong magnetic order, or give one to a crystal that really has none."], "caution": "The crystal's structure or ground state is in some doubt; see the notes after the results.", "structure": {"cell": {"a": 16.511, "b": 9.053, "c": 7.216, "beta": 107.87}, "sites": [["Tl", "2a", 0, 0, 0], ["Tl", "4h", 0, 0.2588, 0.5], ["Pu", "4i", 0.2538, 0, 0.5162], ["Br", "4i", 0.1348, 0, 0.7452], ["Br", "4i", 0.3631, 0, 0.27], ["Br", "8j", 0.1483, 0.2395, 0.2666]], "relaxed_in": "r²SCAN+U (U = 1 eV on Pu)", "starting_structure": "a calculated one from the Alexandria database"}, "values": {"mean_charges_e": {"Tl": 0.69, "Pu": 1.75, "Br": -0.7}, "mean_basin_volumes_Å3": {"Tl": 33.3, "Pu": 23.8, "Br": 41.6}}, "ground_state": {"method": "r²SCAN+U", "program": "our DFT code", "energy_above_hull_meV_per_atom": 72, "magnetic_order": "ferromagnetic", "kind_of_order_is_decided_in_this_method": false}, "notes_on_the_results": {"notes": ["The basins leave out 6% of the cell, where the density is under 0.001 electrons per bohr³.", "The remaining notes are on the crystal's structure and ground state.", "The magnetic order is undecided, since the lowest states are too close to rank with confidence.", "The crystal comes out as a metal with its U, which suits insulators: a U favours moments, and an order of charges or orbitals that would open a gap can be missed."]}, "run_times": {"this_property": ["Our DFT code, r²SCAN+U single point with Bader charges (13 atoms, 240 k-points, spin-polarised): 3.9 min on 16 vCPUs (Intel Xeon)."]}}